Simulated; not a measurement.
{"subject": "Diffusion of one Ta adatom at a B step (with a triangular microfacet) of fcc Co(111)", "series": ["Adatoms at a B step (with a triangular microfacet) of fcc Co(111), in which the adatom changes", "Ta adatoms at a B step (with a triangular microfacet) of metals' close-packed faces, in which the substrate's metal changes"], "substrate": "The cell has Co₉₆ and one adatom, in 10.06 × 11.80 Å at 90°, and is 24.5 Å high. It was cut from the fcc crystal (a = 3.557 Å in RPBE), with close-packed rows along x, and its lowest 48 atoms are held. The slab is the vicinal (3 3 2) face, whose straight steps have no kinks and lie only five or six rows apart. In RPBE the slab's moments of over 0.3 μB are all parallel. The clean slab was relaxed in each semilocal method, also from one random shake, which found nothing lower by over 0.02 eV. No other reconstruction was tried, whatever the real face does.", "method": {"RPBE": "Plane-wave PAW in the DFT code, with a cutoff of 420 eV (the middle of a smooth one), 3 × 3 k-points centred on Γ, Gaussian smearing of 0.15 eV extrapolated to zero, and a dipole correction. Spin is collinear, with a free moment. Each site and saddle is converged to 0.03 eV/Å on DFT's own forces, and each saddle's DFT curvature along its path is negative or nearly zero, unless a doubt says otherwise. Forces had an SCF tolerance of 1e-6 eV an atom, which is looser than the default. Each energy had the default, and the program's search for lower electronic states. In a magnetic slab that search keeps the order of the slab's moments.", "r²SCAN+rVV10": "Converged in the same way at its own lattice constant (-1.5%), with a cutoff of 510 eV. Its points began at RPBE's, and it had no search of its own for other sites or paths.", "search": "The learned potential PET-OMat-S v1.0.0, corrected to this case's 47 RPBE points, proposed the structures. From 17 unlike places it found 6 sites and traced 7 paths between sites, and 1 exchange with one surface atom, of which DFT followed the lowest if it came within about 0.6 eV of the hops. Every energy here is DFT's, but which sites a saddle joins, and the stability of each point in other directions, rest on that corrected potential.", "left_out": "The energies have no zero-point or thermal part, and no spin–orbit coupling. The cell is neutral, and the surface has no defects but those named."}, "known_errors": ["Against 5 measured barriers along steps, r²SCAN+rVV10's median error is 35% (0.27 eV), and against 10 measured Ehrlich–Schwoebel barriers it is 0.15 eV (120% of their mean size), with 0.68 eV the worst. PBEsol's are 39% and 136%, and RPBE's 30% and 98%. Always guessing the median measured value would err by 18% and 0.05 eV (44%), so both miss our marks. It was noticed afterwards that one measured descent probably counts from a trap at the step's brink. Counted so, r²SCAN+rVV10's median error falls to 0.10 eV (85%), which still misses. Real steps have kinks, at which descent can be easier. On flat faces, mostly of metals, r²SCAN+rVV10's barriers have a median error of 26% against 87 measurements, which misses our mark of 20%.", "Against 26 measured adsorption energies of metal atoms, nearly all on metals, r²SCAN+rVV10's median error is 26% (0.53 eV; always guessing the measured median gives 15%), and it binds too strongly in 21. That misses our mark of 10%.", "A harder search from other starts, begun on another potential, was made for 7 random cases of this sort (1 slower one had not ended, and may do worse). It changed none of 27 barriers by over 0.03 eV, and 1 more had a value in only one of the searches. Rearranged structures are only met by chance, and it met one over 0.1 eV below the usual search's lowest in none of those cases.", "In 4 random cases at steps, one more layer with a finer k-mesh and more vacuum changed barriers by a mean of 0.02 eV (4% of their mean size) and at most 0.05 eV, and adsorption energies by a mean of 0.01 eV (1% or less of their mean size) and at most 0.01 eV. It changed one case's Ehrlich–Schwoebel barriers by more, from +0.09 to -0.06 eV by a hop, and from -0.07 to -0.16 by exchange. Wider terraces weren't tried. "], "meanings": "An adsorption energy is from the clean slab and the free atom, and is negative where the atom binds. The terrace's hop runs along the step, between the first and second rows behind the edge's own. A barrier for descending counts from the lowest site at the brink, or from the terrace's if the brink has none. An Ehrlich–Schwoebel barrier is the descent's saddle less that of the terrace's hop. In an exchange the adatom takes the place of an atom of the edge, and pushes it out to the step's foot. Exchange on the terrace and along the foot isn't covered, though on some (100) faces it is the terrace's easier move.", "doubts": ["Some of these results are doubtful; see the notes after them."], "energies_eV": {"barrier for hopping on the terrace": {"RPBE": 0.274, "r²SCAN+rVV10": 0.255}, "barrier for hopping along the step's foot": {"RPBE": 0.101, "r²SCAN+rVV10": 0.15}, "barrier for descending by a hop": {"RPBE": 1.167, "r²SCAN+rVV10": 1.322}, "Ehrlich–Schwoebel barrier, by a hop": {"RPBE": 1.083, "r²SCAN+rVV10": 1.319}, "barrier for descending by exchange": {"RPBE": 0.195, "r²SCAN+rVV10": 0.272}, "Ehrlich–Schwoebel barrier, by exchange": {"RPBE": 0.111, "r²SCAN+rVV10": 0.27}, "energy at the step's foot, from the terrace": {"RPBE": -0.465, "r²SCAN+rVV10": -0.638}, "adsorption energy at the step's foot": {"RPBE": -6.61, "r²SCAN+rVV10": -7.353}, "adsorption energy in the rearranged structure": {"RPBE": -6.792}}, "rates_per_second": {"about": "At 25, 100, 250 and 400 °C, for crossing one copy of that saddle from the site that its barrier counts from, by transition-state theory with no tunnelling or recrossing. Every method takes RPBE's prefactors, which treat the adatom alone, on a held slab, as a quantum harmonic oscillator. The prefactors haven't been checked against measurements, and an error of 0.1 eV in a barrier changes a rate 49-fold at 25 °C and 5.6-fold at 400 °C.", "hopping on the terrace": {"prefactor": "2.0e12, 2.0e12, 2.0e12, 2.0e12 (from vibrations of 2.2, 2.3 and 5.2 THz at the site, and 2.5 and 5.0 THz across the saddle)", "RPBE": "4.8e7, 4.0e8, 4.6e9, 1.8e10", "r²SCAN+rVV10": "1.0e8, 7.3e8, 7.1e9, 2.5e10"}, "hopping along the step's foot": {"prefactor": "1.2e12, 1.2e12, 1.2e12, 1.2e12 (from vibrations of 1.6, 2.5 and 4.2 THz at the site, and 3.2 and 4.1 THz across the saddle)", "RPBE": "2.4e10, 5.3e10, 1.3e11, 2.2e11", "r²SCAN+rVV10": "3.6e9, 1.2e10, 4.4e10, 9.3e10"}, "descending by a hop": {"prefactor": "1.9e12, 1.9e12, 1.8e12, 1.8e12 (from vibrations of 2.0, 2.3 and 5.0 THz at the site, and 3.0 and 4.3 THz across the saddle)", "RPBE": "3.5e-8, 3.2e-4, 1.1e1, 3.4e3", "r²SCAN+rVV10": "8.4e-11, 2.6e-6, 3.4e-1, 2.3e2"}, "descending by exchange": {"prefactor": "2.0e12, 2.0e12, 2.0e12, 2.0e12 (assumed to be that for hopping on the terrace, so these rates may be tenfold off or more)", "RPBE": "1.0e9, 4.7e9, 2.7e10, 7.0e10", "r²SCAN+rVV10": "5.1e7, 4.3e8, 4.9e9, 1.9e10"}}, "sites_and_saddles_in_RPBE": {"terrace site": {"nearest_neighbours_A": "2 Co at 2.27, 1 Co at 2.28", "distance_beyond_the_edge's_row_A": -3.58, "height_over_the_edge's_row_A": 1.73, "most_displaced_atom_of_the_slab": "Co, by 0.09 Å", "adatom's_Bader_charge_e": 0.7, "adatom's_Hirshfeld_moment_muB_along_the_top_layer's": -0.76, "change_in_the_work_function_eV": -0.65, "atoms_around_the_adatom_A": "Ta 0.00 0.00 0.00; Co -1.34 -0.44 -1.78; Co 1.34 -0.44 -1.78; Co 0.00 1.81 -1.38; Co 0.00 -2.51 -2.10; Co -2.50 1.71 -1.36; Co 2.50 1.71 -1.36; Co 0.00 0.67 -3.62; Co -2.52 -2.54 -2.15; Co 2.52 -2.54 -2.15; Co 1.27 3.84 -1.09; Co -1.27 3.84 -1.09; Co -3.78 -0.40 -1.78; Co 3.78 -0.40 -1.77"}, "saddle on the terrace": {"energy_over_the_terrace_site_eV": 0.274, "nearest_neighbours_A": "1 Co at 2.22, 1 Co at 2.23, 1 Co at 2.45", "distance_beyond_the_edge's_row_A": -3.05, "height_over_the_edge's_row_A": 1.76, "most_displaced_atom_of_the_slab": "Co, by 0.12 Å", "adatom's_Bader_charge_e": 0.68, "adatom's_Hirshfeld_moment_muB_along_the_top_layer's": -0.81, "change_in_the_work_function_eV": -0.67, "adatom's_rough_share_of_the_motion_along_the_path": 0.8, "atoms_around_the_adatom_A": "Ta 0.00 0.00 0.00; Co -0.41 -1.00 -1.94; Co 0.97 1.32 -1.52; Co -1.60 1.19 -1.42; Co 2.12 -0.90 -1.82; Co -0.36 3.30 -1.20; Co -2.88 -0.92 -1.86; Co 0.92 0.16 -3.75; Co 0.90 -3.05 -2.27; Co 3.43 1.22 -1.51; Co -1.62 0.17 -3.74; Co -0.36 2.33 -3.36; Co -1.62 -3.06 -2.28; Co 2.19 3.35 -1.21"}, "site at the brink": {"energy_over_the_terrace_site_eV": 0.19, "nearest_neighbours_A": "2 Co at 2.26, 1 Co at 2.30", "distance_beyond_the_edge's_row_A": -1.42, "height_over_the_edge's_row_A": 1.74, "most_displaced_atom_of_the_slab": "Co, by 0.09 Å", "adatom's_Bader_charge_e": 0.66, "adatom's_Hirshfeld_moment_muB_along_the_top_layer's": -0.84, "change_in_the_work_function_eV": -0.64, "atoms_around_the_adatom_A": "Ta 0.00 0.00 0.00; Co 1.34 -0.42 -1.77; Co -1.34 -0.43 -1.77; Co 0.00 1.77 -1.46; Co 0.00 -2.50 -2.11; Co 2.50 1.68 -1.43; Co -2.50 1.69 -1.44; Co 0.00 0.70 -3.63; Co 2.52 -2.53 -2.15; Co -2.53 -2.53 -2.15; Co 3.78 -0.38 -1.78; Co -3.78 -0.38 -1.78"}, "saddle of the descent by a hop": {"energy_over_the_terrace_site_eV": 1.357, "nearest_neighbours_A": "2 Co at 2.16", "distance_beyond_the_edge's_row_A": 0.84, "height_over_the_edge's_row_A": 1.41, "most_displaced_atom_of_the_slab": "Co, by 0.14 Å", "adatom's_Bader_charge_e": 0.59, "adatom's_Hirshfeld_moment_muB_along_the_top_layer's": -0.95, "change_in_the_work_function_eV": -0.54, "adatom's_rough_share_of_the_motion_along_the_path": 0.86, "atoms_around_the_adatom_A": "Ta 0.00 0.00 0.00; Co -1.40 -0.58 -1.54; Co 1.40 -0.58 -1.54; Co 0.00 -2.61 -1.77; Co 0.00 0.60 -3.21; Co 3.79 -0.57 -1.52; Co -3.79 -0.57 -1.52; Co -2.53 -2.71 -1.85; Co 2.53 -2.71 -1.85"}, "saddle of the descent by exchange": {"energy_over_the_terrace_site_eV": 0.385, "nearest_neighbours_A": "1 Co at 2.28, 2 Co at 2.30", "distance_beyond_the_edge's_row_A": -0.97, "height_over_the_edge's_row_A": 1.51, "most_displaced_atom_of_the_slab": "Co, by 0.68 Å", "adatom's_Bader_charge_e": 0.7, "adatom's_Hirshfeld_moment_muB_along_the_top_layer's": -0.79, "change_in_the_work_function_eV": -0.55, "adatom's_rough_share_of_the_motion_along_the_path": 0.23, "atoms_around_the_adatom_A": "Ta 0.00 0.00 0.00; Co 0.00 1.90 -1.27; Co -1.33 -0.94 -1.63; Co 1.33 -0.94 -1.63; Co -2.42 1.20 -1.30; Co 2.42 1.20 -1.30; Co 0.00 0.27 -3.37; Co 0.00 -3.01 -2.00; Co -1.31 2.41 -3.15; Co 1.31 2.41 -3.15"}, "site at the step's foot": {"energy_over_the_terrace_site_eV": -0.465, "nearest_neighbours_A": "1 Co at 2.37, 2 Co at 2.41, 2 Co at 2.54", "distance_beyond_the_edge's_row_A": 2.22, "height_over_the_edge's_row_A": -0.1, "most_displaced_atom_of_the_slab": "Co, by 0.10 Å", "adatom's_Bader_charge_e": 0.77, "adatom's_Hirshfeld_moment_muB_along_the_top_layer's": -0.81, "change_in_the_work_function_eV": -0.26, "atoms_around_the_adatom_A": "Ta 0.00 0.00 0.00; Co 0.00 -1.05 -2.12; Co 1.28 1.14 -1.69; Co -1.29 1.14 -1.69; Co 1.26 -2.19 -0.25; Co -1.26 -2.19 -0.25; Co 2.51 -1.00 -1.96; Co -2.51 -1.00 -1.96; Co 0.00 3.23 -1.32; Co 1.27 0.01 -3.95; Co -1.27 0.01 -3.95; Co 0.00 2.16 -3.56"}, "saddle along the step's foot": {"energy_over_the_terrace_site_eV": -0.365, "nearest_neighbours_A": "1 Co at 2.28, 1 Co at 2.31, 1 Co at 2.40, 1 Co at 2.72", "distance_beyond_the_edge's_row_A": 2.12, "height_over_the_edge's_row_A": -0.11, "most_displaced_atom_of_the_slab": "Co, by 0.17 Å", "adatom's_Bader_charge_e": 0.77, "adatom's_Hirshfeld_moment_muB_along_the_top_layer's": -0.79, "change_in_the_work_function_eV": -0.26, "adatom's_rough_share_of_the_motion_along_the_path": 0.86, "atoms_around_the_adatom_A": "Ta 0.00 0.00 0.00; Co 0.47 1.33 -1.79; Co 0.45 -2.26 -0.21; Co -0.83 -0.94 -2.04; Co 1.70 -0.90 -1.92; Co -2.05 1.18 -1.58; Co -2.06 -2.01 -0.23; Co 2.96 1.21 -1.67; Co 2.93 -2.11 -0.21; Co -0.82 3.34 -1.31; Co 0.46 0.11 -3.94; Co 0.46 -3.12 -2.43; Co -3.33 -0.93 -2.00; Co 1.72 3.36 -1.33"}, "rearranged structure": {"energy_over_the_terrace_site_eV": -0.647, "nearest_neighbours_A": "1 Co at 2.48, 2 Co at 2.53, 1 Co at 2.56, 1 Co at 2.61, 1 Co at 2.63, 1 Co at 2.64, 1 Co at 2.66", "distance_beyond_the_edge's_row_A": 0.2, "height_over_the_edge's_row_A": 0.07, "most_displaced_atom_of_the_slab": "Co, by 2.76 Å, with its neighbours 1 Co at 2.32, 1 Co at 2.39, 1 Co at 2.41, 1 Co at 2.53, 1 Ta at 2.64 Å", "adatom's_Bader_charge_e": 0.92, "adatom's_Hirshfeld_moment_muB_along_the_top_layer's": -0.86, "change_in_the_work_function_eV": -0.11, "atoms_around_the_adatom_A": "Ta 0.00 0.00 0.00; Co -1.26 0.99 -1.89; Co 0.05 -1.17 -2.24; Co 1.32 0.99 -1.93; Co -2.55 -0.19 -0.09; Co 2.61 -0.18 -0.06; Co -1.23 -2.29 -0.40; Co 1.70 2.01 0.23; Co 1.30 -2.28 -0.41; Co 0.06 3.06 -1.38; Co -2.46 -1.19 -2.23; Co 2.56 -1.19 -2.24"}}, "clean_surface": {"work_function_eV": {"RPBE": 4.58, "r²SCAN+rVV10": 4.95}, "largest_Hirshfeld_moment_of_an_atom_muB": {"RPBE": 1.91, "r²SCAN+rVV10": 1.96}}, "free_atom": {"moment_muB": {"RPBE": 3.0, "r²SCAN+rVV10": 3.0}}, "notes_on_the_results": {"doubts": ["The search met a structure in which the atom has gone beneath the surface, or displaced or reacted with its atoms, and which is 0.18 eV lower in RPBE. So any barriers are those of a metastable adatom. In RPBE that structure is the exchange's end."]}, "run_times": ["r²SCAN+rVV10 relaxation of a bulk metal in the DFT code (1 atoms): 13 s on 8 vCPUs (AMD EPYC).", "r²SCAN+rVV10 relaxation of a clean slab (96 atoms): 3,658 s on 16 vCPUs (Intel Xeon).", "RPBE relaxation of a bulk metal in the DFT code (1 atoms): 6 s on 8 vCPUs (AMD EPYC).", "RPBE relaxation of a clean slab, 2 runs (96 atoms): 119 to 541 s each on 16 vCPUs (Intel Xeon).", "search for sites and paths on the learned potential PET-OMat-S v1.0.0 (97 atoms): 292 s on 8 vCPUs (Intel Xeon).", "RPBE single points that steer the search in the DFT code, 6 runs (97 atoms): 26 to 31 s each on one H100.", "search for sites and paths on the learned potential PET-OMat-S v1.0.0, corrected to the DFT points so far, 6 runs (97 atoms): 171 to 368 s each on 8 vCPUs (AMD EPYC, Intel Xeon).", "RPBE points that settle a minimum, and its search for lower states, in the DFT code, 5 runs (97 atoms): 33 to 73 s each on one H100.", "RPBE points that settle a saddle, and its search for lower states, in the DFT code, 6 runs (97 atoms): 40 to 96 s each on one H100.", "RPBE single point of a clean slab, with the search for lower states, in the DFT code (96 atoms): 394 s on 16 vCPUs (AMD EPYC).", "RPBE states of a free atom in the DFT code (1 atoms): 17 s on 8 vCPUs (AMD EPYC).", "RPBE single points for the adatom's vibrations in the DFT code, 6 runs (97 atoms): 37 to 44 s each on one H100.", "r²SCAN+rVV10 single point of a clean slab, with the search for lower states, in the DFT code (96 atoms): 2,078 s on 16 vCPUs (Intel Xeon).", "r²SCAN+rVV10 states of a free atom in the DFT code (1 atoms): 64 s on 8 vCPUs (AMD EPYC).", "r²SCAN+rVV10 points that settle a minimum, and its search for lower states, in the DFT code, 3 runs (97 atoms): 149 to 234 s each on one H100.", "r²SCAN+rVV10 points that settle a saddle, and its search for lower states, in the DFT code, 5 runs (97 atoms): 131 to 358 s each on one H100."]}